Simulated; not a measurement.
{"formula": "Fe2Al9", "space_group": "P2_1/c", "property": "surface energy and work function", "of": {"face": "(1 1 1)", "termination": "Al, with Al at 0.13 Å and 2 Al at 0.27 Å beneath it as cut"}, "method": {"name": "r²SCAN on a slab", "program": "dft", "known_error": "In our r²SCAN tests on four faces of Fe and Ni, work functions were 0.25 to 1.0 eV too low, and Fe's mean surface energy matched measurement; other magnets' are untested."}, "notes": ["The slab was started in the crystal's magnetic order, and no other was tried at the face.", "The surface stress is rough: in our test on one face of a metal, it went from 0.8 to 1.9 N/m with the mesh and the thickness.", "The moments are sizes, for each element's outermost atoms, however deep those lie. Each is within a sphere whose radius is about 0.4 of its atom's shortest bond, so a change in that bond at the face changes the value by that alone.", "The cut breaks 29.9 Al–Al (2.66 to 3.13 Å) and 11.5 Fe–Al (2.40 to 2.51 Å) bonds per nm², for the two new faces together.", "The slab is bare and stoichiometric. A learned potential (PET-OMat) chose its cut and starting positions, from which r²SCAN relaxed it. A reconstruction may have been missed, and no other thickness was tried.", "The remaining notes are on the crystal's structure and ground state.", "r²SCAN puts the magnetic metals Cr, Fe and Co too low in energy beside many of their compounds, so one that has been made can seem unstable, most of all where that element is among its competing phases."], "caution": "The crystal's structure or ground state is in some doubt; see the notes after the results.", "structure": {"cell": {"a": 6.089, "b": 6.326, "c": 8.601, "beta": 95.08}, "sites": [["Fe", "4e", 0.263, 0.1173, 0.834], ["Al", "2a", 0, 0, 0], ["Al", "4e", 0.0755, 0.6928, 0.2247], ["Al", "4e", 0.2212, 0.1196, 0.5454], ["Al", "4e", 0.3906, 0.6875, 0.4941], ["Al", "4e", 0.4178, 0.0471, 0.2703]], "relaxed_in": "r²SCAN", "starting_structure": "a calculated one from the Materials Project", "slab": {"atoms": 66, "thickness_A": 11.4, "surface_cell": {"a": 8.78, "b": 10.68, "gamma": 112.2}}}, "values": {"surface_energy_J_per_m2": 1.31, "work_function_eV": 4.11, "tensile_surface_stress_averaged_over_directions_N_per_m": 1.1, "outer_atoms_move_out_from_slab_middle_A": {"Al": -0.14}, "moment_within_spheres_of_topmost_atoms_μB": {"Fe": 2.36}, "their_moment_within_spheres_in_the_crystal_μB": {"Fe": 0.44}}, "ground_state": {"method": "r²SCAN", "program": "dft", "energy_above_hull_meV_per_atom": 35, "magnetic_order": "ferromagnetic", "kind_of_order_is_decided_in_this_method": false}, "notes_on_the_results": {"notes": ["The remaining notes are on the crystal's structure and ground state.", "The magnetic order is undecided, since the lowest states are too close to rank with confidence. DFT often gives a metal weak moments that the real one lacks, so this one's may not be real."]}, "run_times": {"this_property": ["The learned potential PET-OMat, first guess at the structure, which DFT may not use (22 atoms): 9 s on 4 vCPUs (AMD EPYC).", "The learned potential PET-OMat, screening and relaxations of candidate slabs, 3 runs (at most 96 atoms): from 70 s (1 face) to 7.2 min (12 faces) on 16 vCPUs, summing to 10 min.", "r²SCAN relaxation in a fixed cell, 2 runs (spin-polarised, cell with vacuum): 34 min (44 atoms, 30 k-points, 7 steps) and 49 min (66 atoms, 20 k-points, 8 steps) on 16 vCPUs (AMD EPYC).", "r²SCAN relaxation in a fixed cell (44 atoms, 36 k-points, spin-polarised, cell with vacuum, 4 steps): 33 min on 32 vCPUs (AMD EPYC).", "r²SCAN single point, 6 runs (spin-polarised): from 77 s (22 atoms, 693 k-points) to 21 min (66 atoms, 42 k-points, cell with vacuum) on 16 vCPUs (AMD EPYC), summing to 52 min.", "r²SCAN relaxation in a fixed cell, with its SCF unconverged, 2 runs (spin-polarised, cell with vacuum): 8.6 min (44 atoms, 36 k-points) and 74 min (88 atoms, 18 k-points) on 16 vCPUs (AMD EPYC).", "r²SCAN relaxation in a fixed cell, unfinished (88 atoms, 18 k-points, spin-polarised, cell with vacuum): 5.0 h on 32 vCPUs (AMD EPYC).", "Together these used 238 vCPU-hours.", "These runs were for 4 cuts of its faces together."]}}